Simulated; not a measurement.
{"series": "on β-Si₃N₄(0001) with 6.0 NH₂ and 6.0 NH per nm²: first BCl₃ binds at N–H and loses Cl as HCl; then NH₃ replaces the grafted group's Cl with NH₂, releasing HCl (twice); and in this step AlL₃ binds at the grafted group's N–H and loses L as HL", "what_changes": "the ligand L", "about": "These values are gathered from the members' own records, and the series may have further members that aren't given here. A pair of members is compared in the methods that have both. The methods disagree on it if two put it in opposite orders, each by more than any stated margin, and it's otherwise too close to tell if one is within that margin. Signs are counted likewise. A percentage is null where the mean size is within the margin. Agreement between methods doesn't show that they're right.", "quantities": [{"quantity": "the barrier from the lowest earlier minimum on the surface to the saddle, in eV", "methods_and_checks": ["Plane-wave PAW DFT on slabs in VASP 6.6.1, with no zero-point terms. A learned potential proposed the structures, r²SCAN+rVV10 converged them, and any other method is a single point on those. This sort of step missed our check against measurements. Against 4 measured apparent activation energies, of silanes with silica's OH and of water with Al–CH₃, with zero-point terms added, r²SCAN+rVV10 was off by 0.27 eV on average (31% of their mean size), and too low in 2. On the same structures the error was 0.26 eV (30%) in HSE06-D3(BJ), 0.28 eV (33%) in rev-vdW-DF2, 0.48 eV (56%) in RPBE. Of 5 differences over 0.3 eV between those cases, r²SCAN+rVV10 had the right sign in 3, and was off by 0.45 eV (55%) on average. One reference was measured in supercritical CO₂, and one is our slope through two measured rates. No barrier of a metal precursor, or on a nitride, was checked. As a rough test of energies, one molecule's ligand exchanges in r²SCAN+rVV10 released this share of a whole cycle's measured heat, which includes the film's condensation: 72% for Al₂O₃. These checks, and any counts of repeated searches, are from calculations in our DFT code, another code. On our DFT code's structures for 81 cases, VASP's barriers and energies differed from that code's by a mean 0.016 eV in r²SCAN+rVV10 (1.4% of their mean size), by 0.009 eV or less in HSE06-D3(BJ) and RPBE (under 1%), and by 0.031 eV in rev-vdW-DF2 (3%). In the 38 quickest of 64 cases that were repeated whole, r²SCAN+rVV10's values differed by a median 0.013 eV (1%). But three of those searches ended with another path or site, and had values up to fourfold, or 1.5 eV, apart. RPBE has no dispersion term, so can put a state that dispersion binds, as it does a large adsorbed molecule, far too high. The methods' agreement is therefore also counted without it."], "members": [{"member": "Cl (monomer)", "r²SCAN+rVV10": 0.81, "HSE06-D3(BJ)": 0.82, "rev-vdW-DF2": 0.76, "RPBE": 0.54}, {"member": "Me (monomer)", "r²SCAN+rVV10": 1.19, "HSE06-D3(BJ)": 1.27, "rev-vdW-DF2": 1.18, "RPBE": 1.24}], "agreement": {"margin": 0.03, "all methods but RPBE": {"on_each_member's_sign": {"agree": 2, "disagree": 0}, "on_each_pair's_order": {"agree": 1, "disagree": 0}}, "all methods": {"on_each_member's_sign": {"agree": 2, "disagree": 0}, "on_each_pair's_order": {"agree": 1, "disagree": 0}}, "HSE06-D3(BJ) against r²SCAN+rVV10": {"on_each_member's_sign": {"agree": 2, "disagree": 0}, "on_each_pair's_order": {"agree": 1, "disagree": 0}, "mean_difference": 0.045, "mean_absolute_difference_as_percent_of_the_mean_size": 4.5, "mean_absolute_difference_in_changes_between_members_as_percent_of_their_mean_size": 18.4}, "rev-vdW-DF2 against r²SCAN+rVV10": {"on_each_member's_sign": {"agree": 2, "disagree": 0}, "on_each_pair's_order": {"agree": 1, "disagree": 0}, "mean_difference": -0.03, "mean_absolute_difference_as_percent_of_the_mean_size": 3.0, "mean_absolute_difference_in_changes_between_members_as_percent_of_their_mean_size": 10.5}, "RPBE against r²SCAN+rVV10": {"on_each_member's_sign": {"agree": 2, "disagree": 0}, "on_each_pair's_order": {"agree": 1, "disagree": 0}, "mean_difference": -0.11, "mean_absolute_difference_as_percent_of_the_mean_size": 16.0, "mean_absolute_difference_in_changes_between_members_as_percent_of_their_mean_size": 84.2}}}, {"quantity": "the largest rise on the whole way from the reactants to the products, any desorption included, in eV", "methods_and_checks": ["Plane-wave PAW DFT on slabs in VASP 6.6.1, with no zero-point terms. A learned potential proposed the structures, r²SCAN+rVV10 converged them, and any other method is a single point on those. This sort of step missed our check against measurements. Against 4 measured apparent activation energies, of silanes with silica's OH and of water with Al–CH₃, with zero-point terms added, r²SCAN+rVV10 was off by 0.27 eV on average (31% of their mean size), and too low in 2. On the same structures the error was 0.26 eV (30%) in HSE06-D3(BJ), 0.28 eV (33%) in rev-vdW-DF2, 0.48 eV (56%) in RPBE. Of 5 differences over 0.3 eV between those cases, r²SCAN+rVV10 had the right sign in 3, and was off by 0.45 eV (55%) on average. One reference was measured in supercritical CO₂, and one is our slope through two measured rates. No barrier of a metal precursor, or on a nitride, was checked. As a rough test of energies, one molecule's ligand exchanges in r²SCAN+rVV10 released this share of a whole cycle's measured heat, which includes the film's condensation: 72% for Al₂O₃. These checks, and any counts of repeated searches, are from calculations in our DFT code, another code. On our DFT code's structures for 81 cases, VASP's barriers and energies differed from that code's by a mean 0.016 eV in r²SCAN+rVV10 (1.4% of their mean size), by 0.009 eV or less in HSE06-D3(BJ) and RPBE (under 1%), and by 0.031 eV in rev-vdW-DF2 (3%). In the 38 quickest of 64 cases that were repeated whole, r²SCAN+rVV10's values differed by a median 0.013 eV (1%). But three of those searches ended with another path or site, and had values up to fourfold, or 1.5 eV, apart. RPBE has no dispersion term, so can put a state that dispersion binds, as it does a large adsorbed molecule, far too high. The methods' agreement is therefore also counted without it."], "members": [{"member": "Cl (monomer)", "r²SCAN+rVV10": 1.26, "HSE06-D3(BJ)": 1.25, "rev-vdW-DF2": 1.17, "RPBE": 0.71}, {"member": "Me (monomer)", "r²SCAN+rVV10": 1.19, "HSE06-D3(BJ)": 1.27, "rev-vdW-DF2": 1.18, "RPBE": 1.24}], "agreement": {"margin": 0.03, "all methods but RPBE": {"on_each_member's_sign": {"agree": 2, "disagree": 0}, "on_each_pair's_order": {"agree": 0, "disagree": 0, "too_close_to_tell": 1}}, "all methods": {"on_each_member's_sign": {"agree": 2, "disagree": 0}, "on_each_pair's_order": {"agree": 0, "disagree": 1}}, "HSE06-D3(BJ) against r²SCAN+rVV10": {"on_each_member's_sign": {"agree": 2, "disagree": 0}, "on_each_pair's_order": {"agree": 0, "disagree": 0, "too_close_to_tell": 1}, "mean_difference": 0.035, "mean_absolute_difference_as_percent_of_the_mean_size": 3.7, "mean_absolute_difference_in_changes_between_members_as_percent_of_their_mean_size": 128.6}, "rev-vdW-DF2 against r²SCAN+rVV10": {"on_each_member's_sign": {"agree": 2, "disagree": 0}, "on_each_pair's_order": {"agree": 0, "disagree": 0, "too_close_to_tell": 1}, "mean_difference": -0.05, "mean_absolute_difference_as_percent_of_the_mean_size": 4.1, "mean_absolute_difference_in_changes_between_members_as_percent_of_their_mean_size": 114.3}, "RPBE against r²SCAN+rVV10": {"on_each_member's_sign": {"agree": 2, "disagree": 0}, "on_each_pair's_order": {"agree": 0, "disagree": 1}, "mean_difference": -0.25, "mean_absolute_difference_as_percent_of_the_mean_size": 24.5, "mean_absolute_difference_in_changes_between_members_as_percent_of_their_mean_size": 857.1}}}, {"quantity": "the saddle's energy from the gas, in eV", "methods_and_checks": ["Plane-wave PAW DFT on slabs in VASP 6.6.1, with no zero-point terms. A learned potential proposed the structures, r²SCAN+rVV10 converged them, and any other method is a single point on those. This sort of step missed our check against measurements. Against 4 measured apparent activation energies, of silanes with silica's OH and of water with Al–CH₃, with zero-point terms added, r²SCAN+rVV10 was off by 0.27 eV on average (31% of their mean size), and too low in 2. On the same structures the error was 0.26 eV (30%) in HSE06-D3(BJ), 0.28 eV (33%) in rev-vdW-DF2, 0.48 eV (56%) in RPBE. Of 5 differences over 0.3 eV between those cases, r²SCAN+rVV10 had the right sign in 3, and was off by 0.45 eV (55%) on average. One reference was measured in supercritical CO₂, and one is our slope through two measured rates. No barrier of a metal precursor, or on a nitride, was checked. As a rough test of energies, one molecule's ligand exchanges in r²SCAN+rVV10 released this share of a whole cycle's measured heat, which includes the film's condensation: 72% for Al₂O₃. These checks, and any counts of repeated searches, are from calculations in our DFT code, another code. On our DFT code's structures for 81 cases, VASP's barriers and energies differed from that code's by a mean 0.016 eV in r²SCAN+rVV10 (1.4% of their mean size), by 0.009 eV or less in HSE06-D3(BJ) and RPBE (under 1%), and by 0.031 eV in rev-vdW-DF2 (3%). In the 38 quickest of 64 cases that were repeated whole, r²SCAN+rVV10's values differed by a median 0.013 eV (1%). But three of those searches ended with another path or site, and had values up to fourfold, or 1.5 eV, apart. RPBE has no dispersion term, so can put a state that dispersion binds, as it does a large adsorbed molecule, far too high. The methods' agreement is therefore also counted without it."], "members": [{"member": "Cl (monomer)", "r²SCAN+rVV10": -1.46, "HSE06-D3(BJ)": -1.53, "rev-vdW-DF2": -1.29, "RPBE": -0.34}, {"member": "Me (monomer)", "r²SCAN+rVV10": -0.29, "HSE06-D3(BJ)": -0.19, "rev-vdW-DF2": -0.15, "RPBE": 0.72}], "agreement": {"margin": 0.03, "all methods but RPBE": {"on_each_member's_sign": {"agree": 2, "disagree": 0}, "on_each_pair's_order": {"agree": 1, "disagree": 0}}, "all methods": {"on_each_member's_sign": {"agree": 1, "disagree": 1}, "on_each_pair's_order": {"agree": 1, "disagree": 0}}, "HSE06-D3(BJ) against r²SCAN+rVV10": {"on_each_member's_sign": {"agree": 2, "disagree": 0}, "on_each_pair's_order": {"agree": 1, "disagree": 0}, "mean_difference": 0.015, "mean_absolute_difference_as_percent_of_the_mean_size": 9.7, "mean_absolute_difference_in_changes_between_members_as_percent_of_their_mean_size": 14.5}, "rev-vdW-DF2 against r²SCAN+rVV10": {"on_each_member's_sign": {"agree": 2, "disagree": 0}, "on_each_pair's_order": {"agree": 1, "disagree": 0}, "mean_difference": 0.155, "mean_absolute_difference_as_percent_of_the_mean_size": 17.7, "mean_absolute_difference_in_changes_between_members_as_percent_of_their_mean_size": 2.6}, "RPBE against r²SCAN+rVV10": {"on_each_member's_sign": {"agree": 1, "disagree": 1}, "on_each_pair's_order": {"agree": 1, "disagree": 0}, "mean_difference": 1.06, "mean_absolute_difference_as_percent_of_the_mean_size": 121.7, "mean_absolute_difference_in_changes_between_members_as_percent_of_their_mean_size": 9.4}}}, {"quantity": "the adsorption energy, in eV", "methods_and_checks": ["Plane-wave PAW DFT on slabs in VASP 6.6.1, with no zero-point terms. A learned potential proposed the structures, r²SCAN+rVV10 converged them, and any other method is a single point on those. This sort of step missed our check against measurements. Against 4 measured apparent activation energies, of silanes with silica's OH and of water with Al–CH₃, with zero-point terms added, r²SCAN+rVV10 was off by 0.27 eV on average (31% of their mean size), and too low in 2. On the same structures the error was 0.26 eV (30%) in HSE06-D3(BJ), 0.28 eV (33%) in rev-vdW-DF2, 0.48 eV (56%) in RPBE. Of 5 differences over 0.3 eV between those cases, r²SCAN+rVV10 had the right sign in 3, and was off by 0.45 eV (55%) on average. One reference was measured in supercritical CO₂, and one is our slope through two measured rates. No barrier of a metal precursor, or on a nitride, was checked. As a rough test of energies, one molecule's ligand exchanges in r²SCAN+rVV10 released this share of a whole cycle's measured heat, which includes the film's condensation: 72% for Al₂O₃. These checks, and any counts of repeated searches, are from calculations in our DFT code, another code. On our DFT code's structures for 81 cases, VASP's barriers and energies differed from that code's by a mean 0.016 eV in r²SCAN+rVV10 (1.4% of their mean size), by 0.009 eV or less in HSE06-D3(BJ) and RPBE (under 1%), and by 0.031 eV in rev-vdW-DF2 (3%). In the 38 quickest of 64 cases that were repeated whole, r²SCAN+rVV10's values differed by a median 0.013 eV (1%). But three of those searches ended with another path or site, and had values up to fourfold, or 1.5 eV, apart. RPBE has no dispersion term, so can put a state that dispersion binds, as it does a large adsorbed molecule, far too high. The methods' agreement is therefore also counted without it."], "members": [{"member": "Cl (monomer)", "r²SCAN+rVV10": -2.27, "HSE06-D3(BJ)": -2.35, "rev-vdW-DF2": -2.05, "RPBE": -0.88}, {"member": "Me (monomer)", "r²SCAN+rVV10": -1.48, "HSE06-D3(BJ)": -1.47, "rev-vdW-DF2": -1.33, "RPBE": -0.53}], "agreement": {"margin": 0.03, "all methods but RPBE": {"on_each_member's_sign": {"agree": 2, "disagree": 0}, "on_each_pair's_order": {"agree": 1, "disagree": 0}}, "all methods": {"on_each_member's_sign": {"agree": 2, "disagree": 0}, "on_each_pair's_order": {"agree": 1, "disagree": 0}}, "HSE06-D3(BJ) against r²SCAN+rVV10": {"on_each_member's_sign": {"agree": 2, "disagree": 0}, "on_each_pair's_order": {"agree": 1, "disagree": 0}, "mean_difference": -0.035, "mean_absolute_difference_as_percent_of_the_mean_size": 2.4, "mean_absolute_difference_in_changes_between_members_as_percent_of_their_mean_size": 11.4}, "rev-vdW-DF2 against r²SCAN+rVV10": {"on_each_member's_sign": {"agree": 2, "disagree": 0}, "on_each_pair's_order": {"agree": 1, "disagree": 0}, "mean_difference": 0.185, "mean_absolute_difference_as_percent_of_the_mean_size": 9.9, "mean_absolute_difference_in_changes_between_members_as_percent_of_their_mean_size": 8.9}, "RPBE against r²SCAN+rVV10": {"on_each_member's_sign": {"agree": 2, "disagree": 0}, "on_each_pair's_order": {"agree": 1, "disagree": 0}, "mean_difference": 1.17, "mean_absolute_difference_as_percent_of_the_mean_size": 62.4, "mean_absolute_difference_in_changes_between_members_as_percent_of_their_mean_size": 55.7}}}, {"quantity": "the reaction energy, in eV", "methods_and_checks": ["Plane-wave PAW DFT on slabs in VASP 6.6.1, with no zero-point terms. A learned potential proposed the structures, r²SCAN+rVV10 converged them, and any other method is a single point on those. This sort of step missed our check against measurements. Against 4 measured apparent activation energies, of silanes with silica's OH and of water with Al–CH₃, with zero-point terms added, r²SCAN+rVV10 was off by 0.27 eV on average (31% of their mean size), and too low in 2. On the same structures the error was 0.26 eV (30%) in HSE06-D3(BJ), 0.28 eV (33%) in rev-vdW-DF2, 0.48 eV (56%) in RPBE. Of 5 differences over 0.3 eV between those cases, r²SCAN+rVV10 had the right sign in 3, and was off by 0.45 eV (55%) on average. One reference was measured in supercritical CO₂, and one is our slope through two measured rates. No barrier of a metal precursor, or on a nitride, was checked. As a rough test of energies, one molecule's ligand exchanges in r²SCAN+rVV10 released this share of a whole cycle's measured heat, which includes the film's condensation: 72% for Al₂O₃. These checks, and any counts of repeated searches, are from calculations in our DFT code, another code. On our DFT code's structures for 81 cases, VASP's barriers and energies differed from that code's by a mean 0.016 eV in r²SCAN+rVV10 (1.4% of their mean size), by 0.009 eV or less in HSE06-D3(BJ) and RPBE (under 1%), and by 0.031 eV in rev-vdW-DF2 (3%). In the 38 quickest of 64 cases that were repeated whole, r²SCAN+rVV10's values differed by a median 0.013 eV (1%). But three of those searches ended with another path or site, and had values up to fourfold, or 1.5 eV, apart. RPBE has no dispersion term, so can put a state that dispersion binds, as it does a large adsorbed molecule, far too high. The methods' agreement is therefore also counted without it."], "members": [{"member": "Cl (monomer)", "r²SCAN+rVV10": -1.01, "HSE06-D3(BJ)": -1.1, "rev-vdW-DF2": -0.88, "RPBE": -0.17}, {"member": "Me (monomer)", "r²SCAN+rVV10": -2.08, "HSE06-D3(BJ)": -2.06, "rev-vdW-DF2": -1.89, "RPBE": -1.18}], "agreement": {"margin": 0.03, "all methods but RPBE": {"on_each_member's_sign": {"agree": 2, "disagree": 0}, "on_each_pair's_order": {"agree": 1, "disagree": 0}}, "all methods": {"on_each_member's_sign": {"agree": 2, "disagree": 0}, "on_each_pair's_order": {"agree": 1, "disagree": 0}}, "HSE06-D3(BJ) against r²SCAN+rVV10": {"on_each_member's_sign": {"agree": 2, "disagree": 0}, "on_each_pair's_order": {"agree": 1, "disagree": 0}, "mean_difference": -0.035, "mean_absolute_difference_as_percent_of_the_mean_size": 3.6, "mean_absolute_difference_in_changes_between_members_as_percent_of_their_mean_size": 10.3}, "rev-vdW-DF2 against r²SCAN+rVV10": {"on_each_member's_sign": {"agree": 2, "disagree": 0}, "on_each_pair's_order": {"agree": 1, "disagree": 0}, "mean_difference": 0.16, "mean_absolute_difference_as_percent_of_the_mean_size": 10.4, "mean_absolute_difference_in_changes_between_members_as_percent_of_their_mean_size": 5.6}, "RPBE against r²SCAN+rVV10": {"on_each_member's_sign": {"agree": 2, "disagree": 0}, "on_each_pair's_order": {"agree": 1, "disagree": 0}, "mean_difference": 0.87, "mean_absolute_difference_as_percent_of_the_mean_size": 56.3, "mean_absolute_difference_in_changes_between_members_as_percent_of_their_mean_size": 5.6}}}]}